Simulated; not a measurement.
{"formula": "BaRuVO6", "space_group": "P312", "property": "lattice thermal conductivity", "of": {"temperature_K": 300}, "method": {"name": "harmonic phonons by finite displacements in r²SCAN", "program": "Our DFT code for the forces and phonopy 4.13 for the interpolation, with our own scripts for the force constants and sums", "known_error": "In our tests of r²SCAN, 11 of 136 crystals with a measured structure had an imaginary mode, and in 7 crystals whose lowest mode was at 20i to 73i cm⁻¹, VASP's lay within 9 cm⁻¹ of it."}, "notes": ["Its magnetic state has less symmetry than its space group, as has any distortion that comes with it, which can split modes, and where it makes two kinds of one named point, the softer is listed.", "The remaining notes are on the crystal's structure and ground state.", "r²SCAN can choose the wrong magnetic order, or give one to a crystal that really has none."], "caution": "Some of these results are doubtful; see the notes after them.", "structure": {"cell": {"a": 5.124, "c": 5.697}, "sites": [["Ba", "1a", 0, 0, 0], ["Ru", "1d", "1/3", "2/3", 0.5], ["V", "1f", "2/3", "1/3", 0.5], ["O", "6l", 0.3969, 0.009, 0.312]], "relaxed_in": "r²SCAN", "starting_structure": "a calculated one from the Alexandria database"}, "values": {"conductivity_W_per_m_K": null}, "ground_state": {"method": "r²SCAN", "program": "our DFT code", "energy_above_hull_meV_per_atom": 83, "magnetic_order": "antiferromagnetic"}, "notes_on_the_results": {"notes": ["No conductivity was calculated, since the Boltzmann equation needs every phonon to be real.", "There are imaginary modes at 4 of the 6 wavevectors that were calculated. The lowest calculated mode is 132i cm⁻¹ at Γ. It has 54% of its kinetic energy on V and 39% on Ru, and moves the atoms mostly along c. V moves furthest. So the crystal would distort at 0 K, unless zero-point motion prevents it. Heat can make such a structure stable, which harmonic phonons can't show.", "The remaining notes are on the crystal's structure and ground state.", "A non-collinear magnetic order, of which none was calculated, is likely to be lower.", "Without a U, the gap in r²SCAN of a compound with moments on an open d shell can be several times too narrow.", "The ground state leaves out spin–orbit coupling, which is strong on Ru, and can change or remove the moments, and with them the order and any gap."]}, "run_times": {"this_property": ["Our DFT code, r²SCAN single point, 128 runs (spin-polarised): from 15 s (18 atoms, 96 k-points) to 96 s (36 atoms, 48 k-points) on 16 vCPUs (Intel Xeon), summing to 92 min.", "Our DFT code, PBEsol+U single point (18 atoms, 36 k-points, spin-polarised): 23 s on 4 vCPUs (Intel Xeon).", "Our DFT code, PBEsol+U single point (18 atoms, 150 k-points, spin-polarised): 25 s on 16 vCPUs (Intel Xeon).", "Our DFT code, PBEsol+U relaxation (18 atoms, 36 k-points, spin-polarised, 5 steps): 23 s on 16 vCPUs (Intel Xeon).", "Our DFT code, PBEsol+U single point with band energies, 3 runs (18 atoms, 150 k-points, spin-polarised): from 39 s (bands at 71 k-points) to 91 s (bands at 94 k-points) on 16 vCPUs (Intel Xeon), summing to 2.8 min.", "Our DFT code, PBEsol+U DFPT permittivity and Born charges with their ground state (18 atoms, 90 k-points, further k-points of its own for the field's response, spin-polarised): 60 s on 16 vCPUs (Intel Xeon).", "phonopy, phonon spectrum and thermal properties from given force constants (9 atoms): 4 s on 4 vCPUs (Intel Xeon).", "phonopy, phonon density of states from given force constants (9 atoms): 3 s on 4 vCPUs (Intel Xeon).", "Together these used 26 vCPU-hours."]}}